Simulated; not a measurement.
{"formula": "PdP2O6", "space_group": "Pmna", "property": "large polarons", "method": {"name": "r²SCAN, by Fröhlich's model and Feynman's solution of it, from the band masses, the Born charges and the vibrations at Γ", "program": "dft", "known_error": "In our tests on six simple semiconductors and halides, the electrons' coupling lay within 20% of the value that follows from measurements in five (listed by Devreese, arXiv:cond-mat/0004497) and was half of it in CuCl (whose measured phonon we took from memory), and holes, edges of d or f bands and compounds of Pb, Bi or Po weren't tested."}, "notes": ["Masses are in electron masses, at the polar phonons' energy from each band edge, and α is the Fröhlich coupling. The model leaves out short-range forces, which can trap a carrier whatever its α.", "Here k is in the reciprocal vectors of the cell that is given.", "The remaining notes are on the crystal's structure and ground state.", "In our tests on compounds of Rh, Ir, Pd, Pt or Au with oxygen or a halogen, the gap in r²SCAN was typically 30 to 50% narrower than HSE06's, which may itself be too wide."], "values": {"electron_frohlich_coupling": 4.09, "electron_polaron_binding_meV": null, "electron_polaron_mass_m_e": null, "hole_frohlich_coupling": null, "hole_polaron_binding_meV": null, "hole_polaron_mass_m_e": null, "mean_longitudinal_polar_phonon_meV": 98}, "structure": {"cell": {"a": 12.493, "b": 4.583, "c": 4.271}, "sites": [["Pd", "2a", 0, 0, 0], ["P", "4f", 0.1722, 0.5, 0], ["O", "4g", 0.25, 0.3523, 0.25], ["O", "8i", 0.1135, 0.2642, 0.8287]], "relaxed_in": "r²SCAN", "starting_structure": "a measured one from the Crystallography Open Database"}, "ground_state": {"method": "r²SCAN", "program": "dft", "energy_above_hull_meV_per_atom": 0, "magnetic_order": "none"}, "notes_on_the_results": {"notes": ["ε∞ is 3.03 and ε₀ is 4.77, and 1/ε∞ − 1/ε₀, as a mean over directions, is 0.121. The longitudinal polar modes that screen most lie between 50 and 157 meV. One mean stands for them only roughly.", "Electrons, at Γ: the conductivity mass is 8.3, and α uses ⟨√m⟩² = 7.3. Summed over the polar modes, α is 4.09, and with a mean phonon of 97 meV the length √(ħ/2mω) is 2.3 Å. The polaron is bound by 422 meV, and its mass is 29. With the band's anisotropy, the coupling adds to the polaron's mass, to first order, as α = 5.20 would in a round band. By direction and band, the masses run from about 2.4 to 62 or more, so one mass stands for them only roughly. The polaron's binding and mass count as no value, and α is rough, since the length is too short for a model that treats the crystal as a continuum. Many carriers would lie further from the edge than the band was followed, so the conductivity mass and the polaron's mass are rough.", "Holes, at the zone-boundary point k = (0.5, 0.5, 0.5): by our interpolation, one of their bands is flat, or curves the other way, in some direction, so no mass is given, and the model isn't applied.", "Each band within 0.12 eV of an edge is calculated out to 0.4 Å⁻¹ from it, and interpolated smoothly between the calculated directions. The conductivity mass is from the carriers' mean squared speed in those bands, by Boltzmann's weights. Their kT is set to two fifths of the phonons' energy, so that a parabolic band's current would be carried at that energy.", "For the coupling and the range of masses, a band is taken as a parabola in each direction, which understates α and the polaron's mass where it flattens further out. Where it doesn't reach the phonons' energy, the parabola is fitted where it comes nearest to that, and is rough. In the coupling, a split-off band counts by its Boltzmann factor at 300 K, or is left out if it's over 0.04 eV away and flat in some direction. A polaron's mass is the conductivity mass times the factor that Feynman's whole solution gives for the ellipsoid that best fits its band."]}, "run_times": {"this_property": ["r²SCAN DFPT Γ-point phonons, permittivity and Born charges with their ground state (18 atoms, 72 k-points, 72-point k-mesh for the density and further k-points of its own for the field's response): 45 s on 16 vCPUs (AMD EPYC).", "r²SCAN single point with band energies, 2 runs (18 atoms, 40 k-points, bands at 56 k-points): 6 to 7 s each on 16 vCPUs (AMD EPYC).", "r²SCAN single point with band energies, 5 runs (18 atoms, 40 k-points): from 9 s (bands at 7 k-points) to 10 s (bands at 12 k-points) on 4 vCPUs (AMD EPYC), summing to 47 s.", "Together these used 19 vCPU-minutes."]}}